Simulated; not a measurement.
{"material": "Ru(0001) on BaF₂(111) (fluorite structure)", "family": "metal films on oxides and halides", "design": {"metal": "Ru(0001)", "substrate": "BaF2(111)"}, "interface": "Ru(0001) on BaF₂(111) (fluorite structure)", "metal_structure": "hcp", "model": "A clean film on a clean face, at 0 K. It is strained to a common cell with at least six of its atoms to a layer, and never to a smaller one or a multiple of that, even where the two lattices match, so it usually meets the face at many different sites. The work of adhesion is the work to part them, or twice the metal's surface energy if that is less. The contact angle follows from it by the Young–Dupré equation.", "method": "r²SCAN+rVV10 with PAW at 450 eV, in the DFT code. The learned potential PET-MAD searched for the face's reconstruction and the film's placing, and DFT relaxed the lowest that it found, with the ceramic's lower half held and the film's outer layers rigid. There is no dipole correction. Each material's crystal and surface energy, and an insulator's band edges, were calculated once beforehand, and aren't among this design's timed runs.", "check_against_measurements": {"summary": "The work of adhesion was compared with published wetting, mostly read at second hand (Harding 1970, Ogino 1973, Li 1992, Gladkikh 2015, and others). Nearly all is of liquid drops, whose works were divided by 0.78, the median ratio of the liquids' measured tensions to the calculated surface energies. On 46 pairs, changes were 0.73 J/m² off, against 0.84 for predicting none, but changes of substrate alone were no better than predicting none, and Fe, Co and Ni on silica came out about 1 J/m² too low. So the least change is supported only for a change of metal. A single contact angle, fitted to all pairs, does better, at 0.60. Pairs that reacted in the laboratory were left out, though some are allowed here, such as Ti on MgO. The angle was not scored, and the height and the barrier are unchecked. Three pairs that were found later, on Y₂O₃ and BaTiO₃, were missed by 0.4 to 0.6 J/m², and leave those figures nearly as they are. Only 16 of the listed crystals were compared, so the rest are unchecked, as are films of Sb, Bi and compounds.", "properties": {"work of adhesion": {"bar": "missed, with an error in a change of 0.73 J/m² where at most 0.45 was allowed, and 73% of signs right where 80% were needed", "least_change_taken_as_resolved": "0.8 J/m²"}}, "failed": {"a work of adhesion's change between two substrates": "an error in a change of 0.68 J/m², against a bar of 0.45 and 0.60 for predicting no change"}}, "work_of_adhesion_J_per_m2": 0.57, "work_to_part_J_per_m2": 0.57, "work_to_part_before_sides_relax_J_per_m2": 0.68, "work_to_part_by_PET_MAD_J_per_m2": 0.34, "given_back_as_sides_relax_J_per_m2": {"film": 0.04, "ceramic": 0.07}, "contact_angle_degrees": 146, "metal_surface_energy_J_per_m2": 3.24, "ceramic_surface_energy_mean_of_both_faces_J_per_m2": 0.43, "first_layer_above_highest_ceramic_atom_angstrom": 2.32, "first_layer_to_nearest_ceramic_atom": {"Ru–F": {"least_angstrom": 2.27, "mean_angstrom": 3.05, "film_atoms": 19, "film_atoms_near_the_least": 4, "near_means_within_angstrom": 0.35}, "Ru–Ba": {"least_angstrom": 3.44, "mean_angstrom": 3.8, "film_atoms": 19, "film_atoms_near_the_least": 8, "near_means_within_angstrom": 0.35}}, "in_the_top_angstrom_of_a_cell_of_the_bare_face": "1 F and 1 Ba", "area_angstrom2": 115.1, "film_principal_strains": [-0.019, -0.019], "angle_as_laid_between_film_shortest_in_plane_bond_and_face_shortest_repeat_degrees": 17.5, "k_mesh": [3, 3, 1], "electron_barrier_with_HSE06_edges_eV": 3.73, "ceramic_HSE06_gap_on_its_mesh_eV": 8.87, "barrier_range_over_the_middle_atoms_eV": 0.19, "barrier_definition": "The bulk's HSE06 conduction edge, lined up on the electrostatic potential at the slab's middle atoms, less the slab's r²SCAN+rVV10 Fermi level. The range is the span of those atoms' line-ups. That span is between single sites of a thin, relaxed slab, and isn't the mean's error. In 173 test designs the innermost atoms alone moved the mean by at most about 0.25 eV.", "bulk_HSE06_and_r2SCAN_edges_seconds_on_16_CPUs": 5, "structure_relaxed_by_PET_MAD": {"cell_angstrom": [[-2.178, 11.319, 0.0], [-8.714, -7.546, 0.0], [0.0, 0.0, 28.758]], "elements": ["F", "F", "F", "F", "F", "F", "F", "Ba", "Ba", "Ba", "Ba", "Ba", "Ba", "Ba", "F", "F", "F", "F", "F", "F", "F", "F", "F", "F", "F", "F", "F", "F", "Ba", "Ba", "Ba", "Ba", "Ba", "Ba", "Ba", "F", "F", "F", "F", "F", "F", "F", "F", "F", "F", "F", "F", "F", "F", "Ba", "Ba", "Ba", "Ba", "Ba", "Ba", "Ba", "F", "F", "F", "F", "F", "F", "F", "Ru", "Ru", "Ru", "Ru", "Ru", "Ru", "Ru", "Ru", "Ru", "Ru", "Ru", "Ru", "Ru", "Ru", "Ru", "Ru", "Ru", "Ru", "Ru", "Ru", "Ru", "Ru", "Ru", "Ru", "Ru", "Ru", "Ru", "Ru", "Ru", "Ru", "Ru", "Ru", "Ru", "Ru", "Ru", "Ru", "Ru", "Ru", "Ru", "Ru", "Ru", "Ru", "Ru", "Ru", "Ru", "Ru", "Ru", "Ru", "Ru", "Ru", "Ru", "Ru", "Ru", "Ru", "Ru", "Ru", "Ru", "Ru", "Ru", "Ru", "Ru", "Ru", "Ru", "Ru", "Ru", "Ru", "Ru", "Ru", "Ru", "Ru", "Ru", "Ru", "Ru", "Ru", "Ru", "Ru"], "positions_angstrom": [[-4.351, 2.515, 5.5], [-2.173, 6.288, 5.5], [-8.708, 2.515, 5.5], [-2.173, -1.258, 5.5], [-8.708, -5.031, 5.5], [-6.53, -1.258, 5.5], [-6.53, 6.288, 5.5], [-6.533, 1.257, 6.322], [-4.355, 5.03, 6.322], [-2.176, 8.804, 6.322], [-4.355, -2.516, 6.322], [-2.176, 1.257, 6.322], [-8.712, -2.516, 6.322], [-8.712, 5.03, 6.322], [-8.708, 0.0, 7.232], [-6.529, 3.774, 7.232], [-4.351, 7.547, 7.232], [-6.529, -3.773, 7.232], [-4.351, 0.0, 7.232], [-2.172, 3.774, 7.232], [-10.886, 3.774, 7.232], [-6.534, 1.259, 8.972], [-4.355, 5.032, 8.972], [-2.177, 8.805, 8.972], [-4.355, -2.514, 8.972], [-2.177, 1.259, 8.972], [-8.712, -2.514, 8.972], [-8.712, 5.032, 8.972], [-8.714, 0.0, 9.886], [-6.535, 3.773, 9.886], [-4.357, 7.546, 9.886], [-6.535, -3.773, 9.886], [-4.357, 0.0, 9.886], [-2.178, 3.773, 9.886], [0.0, 0.0, 9.886], [-4.326, 2.504, 10.852], [-2.18, 6.294, 10.816], [-8.72, 2.52, 10.821], [-2.194, -1.253, 10.844], [-8.698, -5.02, 10.84], [-6.521, -1.24, 10.868], [-6.555, 6.283, 10.83], [-8.657, 0.018, 12.582], [-6.503, 3.694, 12.572], [-4.445, 7.589, 12.568], [-6.582, -3.668, 12.627], [-4.364, -0.001, 12.656], [-2.11, 3.753, 12.603], [-10.957, 3.807, 12.578], [-4.299, 2.536, 13.493], [-2.228, 6.333, 13.438], [-8.733, 2.535, 13.451], [-2.19, -1.288, 13.496], [-8.688, -5.016, 13.482], [-6.554, -1.206, 13.523], [-6.554, 6.248, 13.461], [-6.431, 1.382, 14.555], [-4.344, 5.029, 14.047], [-2.188, 8.813, 14.118], [-4.499, -2.592, 14.547], [-2.02, 1.119, 14.566], [-8.837, -2.249, 14.579], [-8.728, 5.032, 14.044], [-7.306, -3.549, 16.88], [-1.129, 3.245, 16.887], [-1.714, 0.676, 16.765], [-4.218, -0.133, 16.872], [-6.734, -0.939, 16.903], [-9.232, -1.753, 16.767], [-3.658, 2.458, 16.896], [-6.186, 1.633, 16.76], [-8.717, 0.853, 16.877], [-2.504, 7.621, 16.855], [-3.097, 5.008, 16.856], [-5.601, 4.252, 16.868], [-8.124, 3.445, 16.882], [-10.626, 2.637, 16.864], [-4.996, 6.801, 16.875], [-7.548, 6.004, 16.879], [-7.873, -6.098, 16.871], [-4.434, 9.386, 16.895], [-4.776, -2.712, 16.756], [-6.264, -2.394, 18.943], [-8.808, -3.174, 18.947], [-0.668, 1.77, 18.93], [-3.175, 0.981, 18.949], [-5.711, 0.208, 18.946], [-8.245, -0.613, 18.948], [-2.616, 3.574, 18.976], [-5.15, 2.764, 18.932], [-7.647, 1.977, 18.934], [-10.181, 1.186, 18.967], [-2.029, 6.149, 18.902], [-4.562, 5.357, 18.968], [-7.08, 4.562, 18.971], [-9.611, 3.762, 18.963], [-3.984, 7.934, 18.973], [-6.517, 7.155, 18.927], [-6.858, -4.969, 18.971], [-3.42, 10.536, 18.934], [-3.769, -1.604, 18.942], [-7.315, -3.513, 21.13], [-1.124, 3.238, 21.13], [-1.697, 0.657, 21.13], [-4.22, -0.138, 21.13], [-6.742, -0.932, 21.13], [-9.265, -1.726, 21.13], [-3.646, 2.444, 21.13], [-6.169, 1.65, 21.13], [-8.691, 0.856, 21.13], [-2.5, 7.607, 21.13], [-3.073, 5.026, 21.13], [-5.596, 4.231, 21.13], [-8.118, 3.437, 21.13], [-10.64, 2.643, 21.13], [-5.022, 6.813, 21.13], [-7.545, 6.019, 21.13], [-7.889, -6.095, 21.13], [-4.449, 9.395, 21.13], [-4.793, -2.719, 21.13], [-6.284, -2.388, 23.258], [-8.806, -3.182, 23.258], [-0.666, 1.782, 23.258], [-3.188, 0.988, 23.258], [-5.71, 0.194, 23.258], [-8.233, -0.601, 23.258], [-2.615, 3.57, 23.258], [-5.137, 2.775, 23.258], [-7.66, 1.981, 23.258], [-10.182, 1.186, 23.258], [-2.041, 6.151, 23.258], [-4.564, 5.357, 23.258], [-7.086, 4.562, 23.258], [-9.609, 3.768, 23.258], [-3.99, 7.938, 23.258], [-6.513, 7.144, 23.258], [-6.857, -4.97, 23.258], [-3.417, 10.52, 23.258], [-3.761, -1.594, 23.258]]}, "structure_relaxed_by_DFT": {"cell_angstrom": [[-2.178, 11.319, 0.0], [-8.714, -7.546, 0.0], [0.0, 0.0, 28.758]], "elements": ["F", "F", "F", "F", "F", "F", "F", "Ba", "Ba", "Ba", "Ba", "Ba", "Ba", "Ba", "F", "F", "F", "F", "F", "F", "F", "F", "F", "F", "F", "F", "F", "F", "Ba", "Ba", "Ba", "Ba", "Ba", "Ba", "Ba", "F", "F", "F", "F", "F", "F", "F", "F", "F", "F", "F", "F", "F", "F", "Ba", "Ba", "Ba", "Ba", "Ba", "Ba", "Ba", "F", "F", "F", "F", "F", "F", "F", "Ru", "Ru", "Ru", "Ru", "Ru", "Ru", "Ru", "Ru", "Ru", "Ru", "Ru", "Ru", "Ru", "Ru", "Ru", "Ru", "Ru", "Ru", "Ru", "Ru", "Ru", "Ru", "Ru", "Ru", "Ru", "Ru", "Ru", "Ru", "Ru", "Ru", "Ru", "Ru", "Ru", "Ru", "Ru", "Ru", "Ru", "Ru", "Ru", "Ru", "Ru", "Ru", "Ru", "Ru", "Ru", "Ru", "Ru", "Ru", "Ru", "Ru", "Ru", "Ru", "Ru", "Ru", "Ru", "Ru", "Ru", "Ru", "Ru", "Ru", "Ru", "Ru", "Ru", "Ru", "Ru", "Ru", "Ru", "Ru", "Ru", "Ru", "Ru", "Ru", "Ru", "Ru", "Ru", "Ru"], "positions_angstrom": [[-4.351, 2.515, 5.5], [-2.173, 6.288, 5.5], [-8.708, 2.515, 5.5], [-2.173, -1.258, 5.5], [-8.708, -5.031, 5.5], [-6.53, -1.258, 5.5], [-6.53, 6.288, 5.5], [-6.533, 1.257, 6.322], [-4.355, 5.03, 6.322], [-2.176, 8.804, 6.322], [-4.355, -2.516, 6.322], [-2.176, 1.257, 6.322], [-8.712, -2.516, 6.322], [-8.712, 5.03, 6.322], [-8.708, 0.0, 7.232], [-6.529, 3.774, 7.232], [-4.351, 7.547, 7.232], [-6.529, -3.773, 7.232], [-4.351, 0.0, 7.232], [-2.172, 3.774, 7.232], [-10.886, 3.774, 7.232], [-6.534, 1.259, 8.972], [-4.355, 5.032, 8.972], [-2.177, 8.805, 8.972], [-4.355, -2.514, 8.972], [-2.177, 1.259, 8.972], [-8.712, -2.514, 8.972], [-8.712, 5.032, 8.972], [-8.714, 0.0, 9.886], [-6.535, 3.773, 9.886], [-4.357, 7.546, 9.886], [-6.535, -3.773, 9.886], [-4.357, 0.0, 9.886], [-2.178, 3.773, 9.886], [0.0, 0.0, 9.886], [-4.334, 2.504, 10.809], [-2.18, 6.292, 10.782], [-8.721, 2.515, 10.78], [-2.195, -1.254, 10.798], [-8.704, -5.02, 10.795], [-6.523, -1.244, 10.822], [-6.554, 6.284, 10.788], [-8.652, 0.001, 12.541], [-6.494, 3.695, 12.525], [-4.439, 7.585, 12.52], [-6.584, -3.663, 12.576], [-4.367, -0.0, 12.61], [-2.12, 3.75, 12.553], [-10.968, 3.814, 12.528], [-4.306, 2.538, 13.462], [-2.219, 6.329, 13.407], [-8.724, 2.536, 13.416], [-2.183, -1.289, 13.455], [-8.698, -5.018, 13.447], [-6.552, -1.209, 13.495], [-6.555, 6.26, 13.425], [-6.447, 1.38, 14.52], [-4.354, 5.034, 14.031], [-2.176, 8.82, 14.029], [-4.494, -2.58, 14.517], [-2.034, 1.12, 14.534], [-8.821, -2.303, 14.544], [-8.733, 5.035, 13.962], [-7.311, -3.542, 16.894], [-1.127, 3.234, 16.906], [-1.715, 0.671, 16.779], [-4.221, -0.14, 16.895], [-6.738, -0.941, 16.924], [-9.24, -1.753, 16.786], [-3.651, 2.451, 16.909], [-6.184, 1.629, 16.772], [-8.706, 0.849, 16.895], [-2.509, 7.614, 16.869], [-3.088, 5.008, 16.87], [-5.599, 4.24, 16.874], [-8.128, 3.439, 16.894], [-10.633, 2.632, 16.871], [-5.006, 6.803, 16.89], [-7.543, 5.997, 16.889], [-7.872, -6.1, 16.882], [-4.438, 9.384, 16.909], [-4.777, -2.717, 16.767], [-6.28, -2.396, 18.958], [-8.809, -3.188, 18.954], [-0.664, 1.772, 18.942], [-3.19, 0.978, 18.962], [-5.709, 0.188, 18.954], [-8.237, -0.606, 18.966], [-2.616, 3.564, 18.977], [-5.14, 2.765, 18.942], [-7.658, 1.977, 18.946], [-10.178, 1.179, 18.958], [-2.036, 6.146, 18.927], [-4.564, 5.353, 18.952], [-7.081, 4.557, 18.968], [-9.61, 3.757, 18.962], [-3.99, 7.932, 18.97], [-6.516, 7.14, 18.945], [-6.858, -4.972, 18.96], [-3.419, 10.52, 18.943], [-3.761, -1.6, 18.956], [-7.315, -3.519, 21.099], [-1.123, 3.233, 21.099], [-1.697, 0.651, 21.099], [-4.219, -0.143, 21.099], [-6.742, -0.937, 21.099], [-9.264, -1.732, 21.099], [-3.646, 2.439, 21.099], [-6.168, 1.644, 21.099], [-8.691, 0.85, 21.099], [-2.499, 7.602, 21.099], [-3.073, 5.02, 21.099], [-5.595, 4.226, 21.099], [-8.117, 3.432, 21.099], [-10.64, 2.637, 21.099], [-5.022, 6.807, 21.099], [-7.544, 6.013, 21.099], [-7.888, -6.101, 21.099], [-4.448, 9.389, 21.099], [-4.792, -2.725, 21.099], [-6.283, -2.394, 23.226], [-8.805, -3.188, 23.226], [-0.665, 1.777, 23.226], [-3.187, 0.982, 23.226], [-5.71, 0.188, 23.226], [-8.232, -0.606, 23.226], [-2.614, 3.564, 23.226], [-5.136, 2.77, 23.226], [-7.659, 1.975, 23.226], [-10.181, 1.181, 23.226], [-2.041, 6.146, 23.226], [-4.563, 5.351, 23.226], [-7.086, 4.557, 23.226], [-9.608, 3.762, 23.226], [-3.99, 7.933, 23.226], [-6.512, 7.138, 23.226], [-6.856, -4.975, 23.226], [-3.417, 10.514, 23.226], [-3.76, -1.599, 23.226]]}, "notes_on_the_results": {"warnings": ["The ceramic's top, from which the height is taken, is at its highest F, and 0.29 Å above the bare face's. Of the atoms in its outer 1 Å, 4 of 7 F have risen by 0.27 to 0.31 Å and 3 of 7 F have sunk by 0.22 to 0.29 Å. The rest have kept their heights within 0.1 Å."]}, "run_times": ["search of a film's placings with PET-MAD (139 atoms): 67 s on 16 vCPUs (Intel Xeon).", "r²SCAN+rVV10 relaxation of a slab, 5 runs (63 to 139 atoms): 50 to 423 s each on 16 vCPUs (AMD EPYC, Intel Xeon).", "r²SCAN+rVV10 levels of a slab (139 atoms): 241 s on 16 vCPUs (AMD EPYC)."]}